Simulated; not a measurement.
{"formula": "SrLa2HfO6", "space_group": "R3", "property": "band gap under pressure", "method": {"name": "r²SCAN, from cells of slightly less and more volume with the shape and atoms relaxed, at 0 K", "program": "dft", "known_error": "In our tests of r²SCAN on nine mostly stiff crystals without moments, the gap's dE/d ln V was on average 1.0 eV from the measured one and its dE/dP 7 meV per GPa, though a soft crystal's error per GPa can be many times that."}, "notes": ["The slopes leave out spin–orbit coupling, which can change them.", "The remaining notes are on the crystal's structure and ground state.", "The gap in r²SCAN is typically 20 to 30% too narrow, by our tests."], "values": {"gap_slope_with_pressure_meV_per_GPa": 19.9, "gap_slope_with_log_volume_eV": -2.04, "least_direct_gap_slope_with_log_volume_eV": -2.58, "hydrostatic_bulk_modulus_GPa": 102}, "structure": {"cell": {"a": 6.019, "c": 15.192}, "sites": [["Sr", "3a", 0, 0, 0], ["La", "3a", 0, 0, 0.228], ["La", "3a", 0, 0, 0.7294], ["Hf", "3a", 0, 0, 0.5098], ["O", "9b", 0.0538, 0.3409, 0.1129], ["O", "9b", 0.0648, 0.6626, 0.2699]], "relaxed_in": "r²SCAN", "starting_structure": "a calculated one from the Alexandria database"}, "ground_state": {"method": "r²SCAN", "program": "dft", "energy_above_hull_meV_per_atom": 75, "band_gap_eV": 4.72, "band_gap_with_spin_orbit_eV": 4.71, "magnetic_order": "none"}, "notes_on_the_results": {"notes": ["With 2% less and more volume (steps of 0.02 in ln V), and the shape and atoms relaxed, the pressure changes by +2.11 and −1.99 GPa, which is a bulk modulus of 102 GPa. Each 1% of volume changes a by 0.17% and c by 0.67%.", "The r²SCAN gap changes by +41 meV when squeezed and by −41 meV when stretched, so dE/d ln V is −2.04 eV and dE/dP is 19.9 meV per GPa.", "The least direct gap changes by +49 meV when squeezed and by −54 meV when stretched, so its dE/d ln V is −2.58 eV and its dE/dP is 25.2 meV per GPa."]}, "run_times": {"this_property": ["r²SCAN relaxation in a fixed cell, 5 runs (10 atoms, 6×6×6 k-mesh): from 9 s (1 step) to 46 s (5 steps) on 16 vCPUs (Intel Xeon), summing to 1.7 min.", "r²SCAN single point with band energies, 3 runs (10 atoms, 4×4×4 k-mesh, bands at 45 k-points): 21 to 24 s each on 4 vCPUs (Intel Xeon), summing to 67 s.", "Together these used 32 vCPU-minutes."]}}